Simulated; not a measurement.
{"formula": "Li5NiF8", "space_group": "Cmmm", "property": "magnetic ground state among collinear orders", "method": {"name": "r²SCAN+U (U = 2.4 eV on Ni)", "program": "dft", "known_error": "On oxides and halides with a U in our tests, it told rightly whether a magnet has a net moment or is an antiferromagnet in 158 of 184, missed measured ordered moments by 0.3 μB on average, and gave an order to 10 of 11 that really have none. Its competing phases and elements may have used any of our builds. Put on one zero, their energies agreed within 0.13 meV per atom in nine of ten, but about one magnetic run in fifty ended in another state."}, "notes": ["The moments are spins alone, and a site's is that within a sphere whose radius is about 0.4 of its atom's shortest bond.", "A label such as F2 counts that element's sites, in the structure's order.", "In our tests on five chlorides and bromides, the gap in r²SCAN with a U was up to 1.5 eV too narrow. We have tested no fluoride, whose gap may be several eV too narrow."], "caution": "Some of these results are doubtful; see the notes after them.", "values": {"magnetic_order": "ferromagnetic", "kind_of_order_is_decided_in_this_method": false, "net_moment_μB_per_formula_unit": 1.0, "magnetisation_T": 0.087, "site_moments_μB": {"Ni": 0.91, "F2": 0.07}, "list_of_orders": [{"order": "spins opposed in half of the Ni–Ni pairs at 5.07 Å and all at 5.67 Å", "energy_meV_per_magnetic_atom": -0.1}, {"order": "spins opposed in all of the Ni–Ni pairs at 5.07 Å and all at 5.67 Å", "energy_meV_per_magnetic_atom": -0.1}, {"order": "spins opposed in half of the Ni–Ni pairs at 5.07 Å and none at 5.67 Å", "energy_meV_per_magnetic_atom": -0.1}, {"order": "spins opposed in all of the Ni–Ni pairs at 5.07 Å and none at 5.67 Å", "energy_meV_per_magnetic_atom": -0.1}, {"order": "parallel spins", "energy_meV_per_magnetic_atom": 0}]}, "structure": {"cell": {"a": 5.575, "b": 8.479, "c": 5.667}, "sites": [["Li", "2a", 0, 0, 0], ["Li", "8m", 0.25, 0.25, 0.2384], ["Ni", "2d", 0, 0, 0.5], ["F", "4i", 0, 0.2302, 0], ["F", "4j", 0, 0.2337, 0.5], ["F", "8o", 0.2252, 0, 0.2694]], "relaxed_in": "r²SCAN+U (U = 2.4 eV on Ni)", "starting_structure": "a calculated one, made by putting other elements into a structure from the Materials Project or the Crystallography Open Database and relaxing it with the learned potential PET-OMat"}, "ground_state": {"method": "r²SCAN+U", "program": "dft", "energy_above_hull_meV_per_atom": 26}, "notes_on_the_results": {"notes": ["By their coarse meshes of k-points, the list's energies can be several meV off.", "The lowest orders that were compared lie within 1 meV per magnetic atom of each other, so in this method the crystal would order only below about 10 K, if at all, unless other pairs of spins couple more strongly.", "The magnetic order is undecided, since the lowest states are too close to rank with confidence. One of them has opposed spins and no net moment, and the values are for another.", "No state is clearly lower than this one, of those found from seven collinear starts. The list's distances and energies, per Ni, are from rougher runs with fewer k-points, on the structure relaxed from parallel spins. With the full k-points, and relaxed only where that promised a gain, the best other state lies 0.1 meV per Ni lower. That is so slight that parallel spins are shown by convention. The gap depends on the order: in r²SCAN+U and on the same k-points, another state, with opposed spins and no net moment, has a gap that is 0.18 eV wider. The list leaves out further states, from −0.1 up.", "The electrons with a U may settle in several states, and this is the lowest that a search found in this cell. A run that starts from free atoms' orbitals, with high parallel spins, ends instead in another insulating state with moments of 2.2 μB. That lies 31 meV per atom above the lowest state that a search of the orbitals finds, with both on a starting guess that a learned potential had relaxed and DFT hadn't."]}}